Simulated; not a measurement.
{"formula": "Sc3CuAu2In3", "space_group": "P-62m", "property": "electric field gradients and quadrupole couplings", "method": {"name": "r²SCAN", "program": "dft", "known_error": "These runs use's own PAW data, which differ from the ground state's."}, "notes": ["The gradients are for atoms at rest. Vzz is the tensor's principal value of largest size. A coupling is the size of eQVzz/h, for the isotope's tabulated quadrupole moment Q (Stone, IAEA, INDC(NDS)-0833, 2021).", "Spin–orbit coupling is left out, which can move the gradients at and beside Au and In. In our tests it moved some heavy elements' by next to nothing, and Bi's in Bi₂Se₃ by over half."], "caution": "Some of these results are doubtful; see the notes after them.", "structure": {"cell": {"a": 7.567, "c": 3.552}, "sites": [["Sc", "3f", 0.3967, 0, 0], ["Cu", "1a", 0, 0, 0], ["Au", "2d", "1/3", "2/3", 0.5], ["In", "3g", 0.7403, 0, 0.5]], "relaxed_in": "r²SCAN", "starting_structure": "a calculated one from the Open Quantum Materials Database"}, "values": {"sites": {"Sc": {"Vzz_1e21_V_per_m2": 1.58, "asymmetry": 0.9, "isotope": "45Sc", "quadrupole_coupling_size_MHz": 8.42, "highest_NQR_line_MHz": 1.65}, "Cu": {"Vzz_1e21_V_per_m2": 3.4, "asymmetry": 0.0, "isotope": "63Cu", "quadrupole_coupling_size_MHz": 18.1, "highest_NQR_line_MHz": 9.04}, "Au": {"Vzz_1e21_V_per_m2": 15.4, "asymmetry": 0.0, "Vzz_axis": "along c", "isotope": "197Au", "quadrupole_coupling_size_MHz": 204, "highest_NQR_line_MHz": 102}, "In": {"Vzz_1e21_V_per_m2": 5.19, "asymmetry": 0.93, "isotope": "115In", "quadrupole_coupling_size_MHz": 97.0, "highest_NQR_line_MHz": 15.0}}}, "ground_state": {"method": "r²SCAN", "program": "dft", "energy_above_hull_meV_per_atom": 0, "magnetic_order": "none"}, "notes_on_the_results": {"notes": ["By Löwdin's projections in the DFT code, Au's d orbitals hold 9.56 electrons, and dxy + dx²−y² − (dxz + dyz)/2 − dz² is −0.04, with z along the axis of Vzz. These counts move charge from anions to cations, so they compare only between sites with like neighbours, and to about 0.03 electron. A positive imbalance makes Vzz more positive, but uneven p orbitals, which aren't counted, often outweigh it.", "The gradient at Au is less sure than the known error says. Those of linear gold(I) were 11 to 38% too small, and those of square-planar gold(III) up to 1.9 mm/s off, most of all where the measured one is near zero.", "At Sc, Cu and In, a coarser mesh of k-points may change the gradient by up to a quarter, or by 0.04 × 10²¹ V/m² where it is small.", "Where the asymmetry is near 1, Vzz's sign and axis say little."]}, "run_times": {"this_property": ["r²SCAN single point with electric field gradients (9 atoms, 2,783 k-points): 2.9 min on 4 vCPUs (Intel Xeon).", "r²SCAN single point with electric field gradients on a coarser k-mesh as a check (9 atoms, 1,458 k-points): 59 s on 4 vCPUs (Intel Xeon).", "r²SCAN single point (9 atoms, 686 k-points): 29 s on 4 vCPUs (AMD EPYC).", "Together these used 17 vCPU-minutes."]}}